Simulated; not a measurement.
{"formula": "KCaF3", "space_group": "Pnma", "property": "point defect", "of": {"defect": "S on F's site", "site": ["F", "8d", 0.2096, 0.5443, 0.708]}, "method": {"name": "HSE06 supercell at one k-point, with the atoms held where r²SCAN left them after a search in PBEsol, and corrected for its size", "program": "VASP 6.6.1, with our DFT code for the band gap and the permittivities, and pydefect 0.10.1 for the correction"}, "notes": ["The remaining notes are on the crystal's structure and ground state.", "The gap of a halide in r²SCAN is typically 25 to 35% too narrow, by our tests."], "caution": "Some of these results are doubtful; see the notes after them.", "structure": {"cell": {"a": 6.227, "b": 8.697, "c": 6.113}, "sites": [["K", "4c", 0.0422, 0.25, 0.4891], ["Ca", "4a", 0, 0, 0], ["F", "4c", 0.4719, 0.25, 0.5831], ["F", "8d", 0.2096, 0.5443, 0.708]], "relaxed_in": "r²SCAN", "starting_structure": "a calculated one from the Materials Project"}, "values": {"host_band_gap_eV": 8.96, "stable_charges": [3, 2, 1, 0, -1], "further_charges_may_be_stable": true, "transition_levels": [{"charges": "+3/+2", "above_valence_band_eV": 2.52, "below_conduction_band_eV": 6.44}, {"charges": "+2/+1", "above_valence_band_eV": 2.73, "below_conduction_band_eV": 6.23}, {"charges": "+1/0", "above_valence_band_eV": 3.56, "below_conduction_band_eV": 5.4}, {"charges": "0/-1", "above_valence_band_eV": 4.98, "below_conduction_band_eV": 3.99}]}, "ground_state": {"method": "r²SCAN", "program": "our DFT code", "energy_above_hull_meV_per_atom": 1, "magnetic_order": "none"}, "notes_on_the_results": {"notes": ["Charges from +3 to −1 were calculated, in a supercell of 80 atoms whose images lie 12.2 Å apart. There, at one mean-value k-point, away from Γ, VASP relaxed 17 defect structures with PBEsol, and then, with r²SCAN, the best at each charge that the defect held. A relaxation stops, often at its first step in the second functional, once it is predicted to gain under 4 meV more in the first or 8 meV in the second, and that gain is counted. One that runs out of steps may have up to 50 meV left. The size correction (after Kumagai and Oba) uses a static permittivity of 7.2 to 10.0 by axis. Of two sites it is on the one that is lowest at a charge of −1, by 0.00 eV in PBEsol. Its other charges were started only there, and on another site its levels may differ.", "VASP then ran HSE06 on five of the defect's structures and on the perfect cell, with the atoms held. Those are the states that were stable in r²SCAN or might become so, and the hybrid hasn't tested any other charge. The valence-band top is the perfect cell's highest level, moved by r²SCAN's step from its k-point to the true top, and the gap of 9.0 eV is HSE06's by our DFT code.", "As the Fermi level rises through the gap, the defect's charge goes from +3 to +2, then +1, then 0, then −1. (+3/+2) lies 2.52 eV above the valence-band top and 6.44 eV below the conduction-band bottom. (+2/+1) lies 2.73 eV above the valence-band top and 6.23 eV below the conduction-band bottom. (+1/0) lies 3.56 eV above the valence-band top and 5.40 eV below the conduction-band bottom. (0/−1) lies 4.98 eV above the valence-band top and 3.99 eV below the conduction-band bottom.", "Counting from the valence-band top, the study from r²SCAN's energies, in the same gap, has (+3/+2) at 2.37 eV; (+2/+1) at 2.71 eV; (+1/0) at 3.45 eV; (0/−1) at 4.96 eV.", "At a charge of −1, it has 2 Ca at 2.55 Å and 3 K at 2.84 to 3.09 Å, where F had 2 Ca at 2.24 Å and 3 K at 2.67 to 3.07 Å. At a charge of 0, with one unpaired electron and 88% of the atoms' spin on one S, it has 2 Ca at 2.64 Å and 3 K at 2.94 to 3.20 Å, where F had 2 Ca at 2.24 Å and 3 K at 2.67 to 3.07 Å. At a charge of +1, it has 2 F at 2.01 to 2.03 Å, where F had 2 Ca at 2.24 Å and 2 K at 2.67 to 2.92 Å (of which 2 K are now 2.89 to 4.91 Å away and 2 Ca are now 2.97 Å away), and lies 1.7 Å off the site, and one F atom has moved 1.2 Å away from the defect's site. At a charge of +2, with one unpaired electron and 69% of the atoms' spin on one S, it has 2 F at 1.90 Å, where F had 2 Ca at 2.24 Å and 2 K at 2.67 to 2.92 Å (of which 2 K are now 2.92 to 4.80 Å away and 2 Ca are now 3.09 to 3.16 Å away), and lies 1.6 Å off the site, and 2 K atoms have moved 0.7 to 0.9 Å away from the defect's site. At a charge of +3, it has 4 F at 1.83 to 2.03 Å and 1 K at 2.82 Å, where F had 2 Ca at 2.24 Å and 2 K at 2.67 to 2.92 Å (of which 1 K is now 3.65 Å away and 2 Ca are now 2.80 to 3.67 Å away), and lies 1.7 Å off the site, and one K atom has moved 1.3 Å away from the defect's site.", "No charge more positive than +3 was calculated, though it may reach one, so a level may be missing. Only the nearest neighbours are listed, so longer bonds may be left out.", "The charge +2 is stable by only 0.10 eV, which is within this method's error, so it may not be stable at all. HSE06 often makes so wide a gap too narrow, by a few tenths of an eV or, in the widest, by over 2 eV, so levels may lie further from one edge or both than is given, and one just inside the true gap may be missed.", "The remaining notes are on the crystal's structure and ground state.", "Learned potentials relaxed some other structures of this formula and put them higher, and DFT didn't calculate them, so one may still be lower."], "on_the_method": {"known_error": "Only two deep acceptors' levels were checked, which were 0.06 and 0.13 eV deeper than measured."}}, "run_times": {"this_property": ["Our DFT code, r²SCAN single point (20 atoms, 36 k-points): 8 s on 4 vCPUs (AMD EPYC).", "Our DFT code, HSE06 single point with band energies (20 atoms, 3×3×3 k-mesh, bands at 2 k-points): 80 s on 16 vCPUs (AMD EPYC).", "Our DFT code, r²SCAN single point with band energies (20 atoms, 64 k-points, bands at 4 k-points): 18 s on 4 vCPUs (AMD EPYC).", "Our DFT code, r²SCAN DFPT Γ-point phonons, permittivity and Born charges with their ground state (20 atoms, 36 k-points, further k-points of its own for the field's response): 34 s on 16 vCPUs (AMD EPYC).", "pydefect, finite-size charge corrections, 22 runs: 2 to 4 s each on 4 vCPUs, summing to 50 s.", "Its runs, timed or not, include those on the perfect crystal, and the semilocal search for the defect's structures."]}}